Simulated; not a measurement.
{"formula": "UCl3·7H2O", "space_group": "P-1", "property": "orbital make-up of the electronic states", "method": {"name": "r²SCAN+rVV10, with Löwdin's projections of the states", "program": "our DFT code", "known_error": "In our tests on 61 crystals, our DFT code and VASP agreed within 0.05 eV on a centre and 1 point on a share nine times in ten, but another choice of orbitals often changes a share by 10 to 60% of itself, and typically moves a centre by 0.1 eV, or by 0.3 for an early metal's d and 0.7 for a metal's p."}, "notes": ["Our DFT code projects the states on free atoms' orbitals, made orthogonal by Löwdin's method, and our own script averages over energy, so counts and shares are approximate.", "A shell's centre is the mean energy of the middle 80% of its filled states, over all its element's atoms, and its marks are the means around their 10% and 90% points. Its count includes its share of the bonds, so a formally empty shell has one too.", "Energies are from the valence-band top, and states are counted down to −12 eV. A shell may have gaps between its marks, so its centre is a mean and needn't be a level. Weight in a distant band can pull a mark far out, and the centre too.", "In reality the 5f states of U are much changed by spin–orbit coupling and by correlation, which are left out, so their figures are only a rough guide.", "The shares of the highest filled and the lowest empty state are means over any states that are degenerate with them. Those within 0.3 eV can differ, since a flatter band nearby can outweigh that state.", "The rest of the states lies in shells that aren't named, such as most elements' outer s, or in no orbital, as between the atoms. At the lowest empty state it is so large that the named shells are a poor description. Most metals' empty p shells aren't projected on, so their neighbours' counts and shares take in part of that weight.", "The d shell of U is wide enough to take in part of the neighbours' states, so its weight in the filled states can be too high.", "The remaining notes are on the crystal's structure and ground state.", "A partly filled 5f shell has several states in r²SCAN, and a calculation can end in one that is up to 0.1 eV per atom above the lowest, with another gap and another ranking of the magnetic orders.", "The ground state's moments on uranium are the spins alone, without the orbital moments that spin–orbit coupling brings. The real moments on uranium, and their order, may be quite different, or they may vanish.", "r²SCAN puts the filled 5f levels of uranium too high and the empty ones too low, so the real gap may be much wider than r²SCAN's, as it was by 1.5 to 2 eV in our tests of three dioxides.", "With spin–orbit coupling a gap in r²SCAN+rVV10 is usually too narrow, so it needn't be nearer the real one than the gap without.", "r²SCAN+rVV10 can choose the wrong magnetic order, or give one to a crystal that really has none."], "caution": "Some of these results are doubtful; see the notes after them.", "structure": {"cell": {"a": 7.817, "b": 8.183, "c": 9.137, "alpha": 69.97, "beta": 73.01, "gamma": 80.85}, "sites": [["U", "2i", 0.2179, 0.1822, 0.3245], ["O", "2i", 0.0286, 0.422, 0.172], ["O", "2i", 0.0583, 0.0785, 0.1667], ["O", "2i", 0.22, 0.4566, 0.3878], ["O", "2i", 0.2361, 0.0871, 0.6195], ["O", "2i", 0.3838, 0.3573, 0.0482], ["O", "2i", 0.4514, 0.9928, 0.187], ["O", "2i", 0.4745, 0.7771, 0.665], ["H", "2i", -0.0068, 0.1552, 0.0892], ["H", "2i", 0.0904, 0.5394, 0.774], ["H", "2i", 0.0875, 0.5295, 0.1063], ["H", "2i", 0.1249, 0.0372, 0.6955], ["H", "2i", 0.1192, 0.9832, 0.1233], ["H", "2i", 0.1998, 0.5728, 0.3165], ["H", "2i", 0.2642, 0.4716, 0.4713], ["H", "2i", 0.2646, 0.1755, 0.6573], ["H", "2i", 0.3546, 0.3679, 0.9479], ["H", "2i", 0.3831, 0.8731, 0.6498], ["H", "2i", 0.4331, 0.6789, 0.651], ["H", "2i", 0.4403, 0.9563, 0.8902], ["H", "2i", 0.4808, 0.8681, 0.2288], ["H", "2i", 0.4854, 0.6541, 0.9777], ["Cl", "2i", 0.1528, 0.8171, 0.4854], ["Cl", "2i", 0.2103, 0.774, 0.0449], ["Cl", "2i", 0.3464, 0.385, 0.7107]], "relaxed_in": "r²SCAN+rVV10", "starting_structure": "a calculated one from the Materials Project"}, "values": {"filled_shells": {"U 6d": {"electrons_per_atom": 1.1, "centre_eV": -7.13, "lower_mark_eV": -9.5, "upper_mark_eV": -4.8}, "U 5f": {"electrons_per_atom": 3.2, "centre_eV": -0.07, "lower_mark_eV": -2.7, "upper_mark_eV": 0.0}, "O 2p": {"electrons_per_atom": 4.9, "centre_eV": -7.99, "lower_mark_eV": -11.5, "upper_mark_eV": -5.3}, "H 1s": {"electrons_per_atom": 0.4, "centre_eV": -10.72, "lower_mark_eV": -11.6, "upper_mark_eV": -7.4}, "Cl 3p": {"electrons_per_atom": 5.6, "centre_eV": -4.8, "lower_mark_eV": -5.8, "upper_mark_eV": -4.4}}, "shares_within_0.3_eV_of_the_valence_band_top_percent": {"U 5f": 96, "U 6d": 1, "O 2p": 1, "Cl 3p": 1, "H 1s": 1}, "shares_within_0.3_eV_of_the_conduction_band_bottom_percent": {"U 5f": 87, "U 6d": 5, "H 1s": 3, "O 2p": 1, "Cl 3p": 1, "the rest": 3}, "shares_of_the_highest_filled_state_percent": {"U 5f": 95, "U 6d": 2, "Cl 3p": 1, "O 2p": 1}, "shares_of_the_lowest_empty_state_percent": {"H 1s": 45, "U 5f": 3, "O 2p": 2, "U 6d": 1, "the rest": 50}, "other_spins_edge_below_the_valence_band_top_eV": 4.27, "other_spins_edge_above_the_conduction_band_bottom_eV": 0.06, "top_and_bottom_have_opposite_spins": false}, "ground_state": {"method": "r²SCAN+rVV10", "program": "our DFT code", "energy_above_hull_meV_per_atom": 0, "magnetic_order": "ferromagnetic", "kind_of_order_is_decided_in_this_method": false}, "notes_on_the_results": {"notes": ["What a shell has below the lowest energy that is counted, as in the 2s bands of N, O and F, is left out, so its count can be short. That limit may run through a band here, so the marks and centres of O 2p and H 1s may depend on it.", "The remaining notes are on the crystal's structure and ground state.", "The magnetic order is undecided, since the lowest states are too close to rank with confidence."]}, "run_times": {"this_property": ["Our DFT code, r²SCAN+rVV10 single point with density of states (50 atoms, 48 k-points, 448-point k-mesh for the density of states, spin-polarised): 17 min on 16 vCPUs (AMD EPYC)."]}}